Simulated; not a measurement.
{"formula": "AgFe2GaTe4", "space_group": "I-42m", "property": "piezoelectric response", "method": {"name": "r²SCAN+rVV10, from the Berry phases and stresses of strained cells, the Born charges and the vibrations at Γ, at 0 K, with those charges from Berry phases, and with the electronic permittivity in PBEsol+U (U = 3.5 eV on Fe), in its magnetic order and averaged over that order's domains", "program": "dft", "known_error": "In our tests of r²SCAN on three crystals like wurtzite, d₃₃ was 2 to 20% from the measured one, and a soft crystal's coefficients, or those whose electrons' and atoms' parts largely cancel, can be much further off; none of those tests was on a magnet."}, "notes": ["The coefficients are the independent ones of one structural domain, in Voigt's notation, with x along a and y in the plane of a and b. e is for a held strain, and d for a free crystal.", "The values leave out spin–orbit coupling.", "The remaining notes are on the crystal's structure and ground state.", "r²SCAN's large moments can open a gap in a chalcogenide or pnictide of Fe, Co or Ni that is really a metal, as FeSe is, though a real gap may also be over twice as wide.", "r²SCAN+rVV10 can choose the wrong magnetic order, or give one to a crystal that really has none."], "caution": "Some of these results are doubtful; see the notes after them.", "values": {"largest_longitudinal_e_C_per_m2": 0.14, "largest_longitudinal_d_pC_per_N": 3.2, "largest_shear_d_pC_per_N": 8.1, "size_of_hydrostatic_d_pC_per_N": 0.0, "largest_longitudinal_g_mV_m_per_N": 28.9, "largest_thickness_coupling_k2_percent": 0.2, "largest_shear_thickness_coupling_k2_percent": 0.8, "largest_clamped_film_e31f_C_per_m2": 0.18, "largest_harvesting_figure_GPa": 0.3, "e_C_per_m2": {"e14": 0.1, "e36": 0.18}, "d_pC_per_N": {"d14": 4.3, "d36": 8.1}, "elastic_constants_GPa": {"C11": 60.8, "C12": 45.9, "C13": 42.3, "C33": 63.4, "C44": 22.2, "C66": 21.8}}, "structure": {"cell": {"a": 6.135, "c": 12.218}, "sites": [["Ag", "2a", 0, 0, 0], ["Fe", "4d", 0, 0.5, 0.25], ["Ga", "2b", 0, 0, 0.5], ["Te", "8i", 0.2411, 0.2411, 0.3698]], "relaxed_in": "r²SCAN+rVV10", "starting_structure": "a calculated one from the Materials Project"}, "ground_state": {"method": "r²SCAN+rVV10", "program": "dft", "energy_above_hull_meV_per_atom": 83, "magnetic_order": "antiferromagnetic"}, "notes_on_the_results": {"notes": ["Perturbation theory here doesn't take r²SCAN with spin, so the electronic permittivity, on which k² and g rest in part, is PBEsol+U's. HSE06 gave no electronic permittivity. The response to a field didn't converge with the k-points of our usual mesh, and no finer one was run. So PBEsol stood in for HSE06, with a U of 3.5 eV on Fe. In our tests PBEsol+U's value was 8 to 34% above HSE06's in seven magnets, and 81% in one with a narrow gap, so it doesn't compare well with another crystal's in HSE06.", "The longitudinal e is largest in size along (x, y, z) = (0.58, 0.58, 0.58), at +0.14 C/m². Of that, +0.73 comes from the electrons with the atoms held, and −0.59 from the atoms' shifts, to which the vibration at 209 cm⁻¹ (60% Fe and 31% Te, by kinetic energy) gives −0.33.", "A plate's most nearly longitudinal thickness vibration has a coupling k² of up to 0.2%, with the plate's normal along (x, y, z) = (0.57, 0.57, 0.59). Along it, the static permittivity with the cell held is 12.4, and the stiffness against stretching is 79 GPa. A shear thickness vibration's k² is up to 0.8%, with the normal along (x, y, z) = (0.70, 0.00, 0.72). Its motion is along (x, y, z) = (0.00, 1.00, 0.00), with an e of 0.14 C/m² in size and a stiffness at zero field of 22.0 GPa. The static permittivity along that normal is 12.2.", "In a film that its substrate holds in the plane, the transverse coefficient e₃₁,f, which is the charge on its faces for a stretch in the plane, is up to 0.18 C/m² in size, with the film's normal along c. With that normal, e₃₁,f is −0.18 C/m² for a stretch along (x, y, z) = (0.71, −0.71, 0.00), against +0.18 for one across that. Of the −0.18, −0.57 comes from the electrons with the atoms held, and +0.39 from the atoms' shifts, to which the vibration at 213 cm⁻¹ (59% Ga and 36% Te, by kinetic energy) gives +0.28. The harvesting figure e₃₁,f²/ε is up to 0.3 GPa, with the normal along c, where the film's relative permittivity is 11.4.", "In size, the largest longitudinal d is 3.2 pC/N, along (x, y, z) = (0.58, 0.58, 0.58). The largest voltage coefficient g of a plate with electrodes on its faces, which is d over the free crystal's permittivity, both along its normal, is 28.9 mV m/N, along (x, y, z) = (0.57, 0.57, 0.59). The largest shear coefficient of any cut is 8.1 pC/N in size, with the field along c, and the shear in the plane normal to the field. The crystal isn't polar, so an equal pressure on all sides gives no polarisation.", "The electrons' and the atoms' parts largely cancel, so e and the figures that follow from it are rough.", "For comparison, the crystal was relaxed again and calculated wholly in PBEsol, with a U of 3.5 eV on Fe, without dispersion forces. Its volume there is 1.3% larger. That gives a largest longitudinal e of 0.14 C/m² and d of 3.1 pC/N. That relaxation, and any run in PBEsol with phonons or Berry phases, count in this record's times, but not in its values."]}, "run_times": {"this_property": ["r²SCAN+rVV10 finite-difference Γ-point phonons with their ground state (8 atoms, 180 k-points, spin-polarised): 35 min on 16 vCPUs (AMD EPYC).", "r²SCAN+rVV10 single point with Berry-phase polarisation, 25 runs (8 atoms, spin-polarised): from 1.9 min (6×6×6 k-mesh) to 12 min (8×8×8 k-mesh) on 16 vCPUs, summing to 97 min.", "HSE06 single point (8 atoms, 32 k-points, spin-polarised): 71 s on 16 vCPUs (AMD EPYC).", "HSE06 DFPT permittivity and Born charges with their ground state (8 atoms, 32 k-points, spin-polarised): 63 min on 32 vCPUs (AMD EPYC).", "PBEsol+U single point, 8 runs (spin-polarised): from 15 s (16 atoms, 16 k-points, light settings) to 56 s (8 atoms, 180 k-points) on 4 vCPUs (AMD EPYC), summing to 4.3 min.", "PBEsol+U single point, 2 runs (16 atoms, 90 k-points, spin-polarised): 38 to 48 s each on 16 vCPUs (AMD EPYC).", "PBEsol+U search for the lowest filling of the orbitals, 3 runs (16 atoms, 8 k-points, spin-polarised, light settings): 20 to 72 s each on 4 vCPUs (AMD EPYC), summing to 2.1 min.", "PBEsol+U single point with band energies, 4 runs (8 atoms, 180 k-points, spin-polarised): from 23 s (bands at 40 k-points) to 44 s (bands at 110 k-points) on 16 vCPUs (AMD EPYC), summing to 2.1 min.", "PBEsol+U single point with band energies, 6 runs (8 atoms, 180 k-points, spin-polarised): from 49 s (bands at 25 k-points) to 68 s (bands at 30 k-points) on 4 vCPUs (AMD EPYC), summing to 5.8 min.", "PBEsol+U DFPT permittivity and Born charges with their ground state (8 atoms, 32 k-points, spin-polarised): 2.1 min on 16 vCPUs (AMD EPYC).", "PBEsol+U DFPT permittivity and Born charges with their ground state, 2 runs (8 atoms, spin-polarised): 6.6 min (5×5×5 k-mesh, 10×10×10 k-mesh for the field's response in a reduced basis) and 10 min (400 k-points, 960-point k-mesh for the field's response in a reduced basis) on 32 vCPUs.", "PBEsol+U relaxation (16 atoms, 3×3×3 k-mesh, spin-polarised, 5 steps): 32 s on 16 vCPUs (AMD EPYC).", "PBEsol+U DFPT Γ-point phonons, permittivity and Born charges with their ground state (8 atoms, 96 k-points, 192-point k-mesh for the field's response in a reduced basis, spin-polarised): 14 min on 16 vCPUs (AMD EPYC).", "PBEsol+U single point with Berry-phase polarisation, 7 runs (8 atoms, 6×6×6 k-mesh, spin-polarised): 1.7 to 3.2 min each on 16 vCPUs (AMD EPYC), summing to 17 min.", "Together these used 89 vCPU-hours."]}}